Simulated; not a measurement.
{"title": "C (second layer) + Si (top layer) → C (top layer) + Si (second layer), on H-covered Si(001)-2×1, strained by −1.5% in its plane", "sort": "direct exchange between the top two layers", "process": "epitaxy on Si from the vapour, or its doping, pretreatment or contamination", "equation": "C (second layer) + Si (top layer) → C (top layer) + Si (second layer)", "surface": "H-covered Si(001)-2×1, strained by −1.5% in its plane: rows of dimers, eight to a cell. Each dangling bond bears H.", "series": [{"series": "direct exchange between the top two layers, as the strain changes (dopant: C; crystal: Si; face: (001)-2×1; cover: H)", "what_changes": "the strain", "here": "strained by −1.5% in its plane"}, {"series": "direct exchange between the top two layers, as the cover changes (dopant: C; crystal: Si; face: (001)-2×1; strain: strained by −1.5% in its plane)", "what_changes": "the cover", "here": "H"}, {"series": "direct exchange between the top two layers, as the dopant changes (crystal: Si; face: (001)-2×1; cover: H; strain: strained by −1.5% in its plane)", "what_changes": "the dopant", "here": "C"}], "method": {"slab": "The slab has 7 atomic layers, and was built, before its strain, at the bulk's r²SCAN+rVV10 lattice constants. Its lowest two layers are held, as is the underside's ending of H. The top's reconstruction and cover were chosen, and weren't tested against others. For this record DFT relaxed all but the 64 held atoms of the slab's 160 (Si₁₁₁CH₄₈), in a periodic cell of 15.14 by 15.14 Å at 90° (2.29 nm²) that is 22.5 Å high.", "dft": "Plane-wave PAW DFT in our DFT code, with a cutoff of 510 eV (around which the plane waves fade out), the single k-point (0.25, 0.25), Gaussian smearing of 0.02 eV and a dipole correction. Structures were converged on r²SCAN+rVV10's own forces, to 0.03 eV/Å unless a doubt says otherwise, by our optimiser, in which a learned potential only chooses the next point. Each energy is then a single point with a search for lower electronic states, magnetic ones included. The values in HSE06-D3(BJ), rev-vdW-DF2 and RPBE are such single points on r²SCAN+rVV10's structures, and not those methods' own minima or saddles. RPBE has no dispersion term, so can put a state that dispersion binds, as it does a large adsorbed molecule, far too high.", "search": "Paths were searched with the potential PET-MAD (PET-MAD-S 1.6, learned from r²SCAN without spin), with D3(BJ) added. It relaxed 32 chains of images to 2 given ends, and found 31 paths, repeats included. 3 of the lowest paths were then tried in DFT. The record gives one that runs downhill from the gas if there is one, and otherwise the lowest, preferring those without side reactions. Each saddle has a negative curvature in DFT, and was followed down on both sides. A lower path, or another reaction altogether, may exist.", "clusters": "A value “on a cluster” is the slab's in HSE06-D3(BJ), plus the named method's less HSE06-D3(BJ)'s on CH30Si25, which is cut from each structure around the reacting atoms, with H on its 24 cut bonds. A gas is its own cluster. Those runs are our DFT code's, all-electron and scalar-relativistic, with the functionals in x2c-TZVPPall with added diffuse functions, and with no counterpoise correction. Whatever the cluster leaves out, such as most of a molecule's binding by dispersion, stays the hybrid's. As a test of the cut, the change from r²SCAN+rVV10 to HSE06-D3(BJ) in the barrier differs by 0.03 eV between cluster and slab, or 1% of that value.", "zero_point_terms": "They are harmonic, from the vibrations of 10 atoms at and around the reacting bonds, with all the others held. Each is for r²SCAN+rVV10's own states, and needn't suit a method whose value is between others.", "warnings": "The optimiser's points go through the program's interface for dynamics, which can warn of a trajectory's energy whenever the search jumps to an unrelated structure. A real change of electronic state at a given structure shows against its single point, and is then listed as a doubt."}, "known_errors": ["This sort of step hasn't been checked against measurements. Where 17 of our saddles' energies from the gas were set against experiments, mostly for small molecules on silicon and metals, r²SCAN+rVV10 was off by 0.38 eV on average (70% of their mean size), and too low in 16. On the same structures the error was 0.30 eV (55%) in rev-vdW-DF2, 0.28 eV (51%) in RPBE.", "In 94 random steps of this kind, a second search with two to four times the tries found a path more than 0.1 eV lower, or one with no barrier, in 6, where barriers averaged 1.0 eV. Six slower ones hadn't ended, and neither search can find a mechanism that wasn't among its routes.", "On our structures, mostly of non-metals, VASP's single points repeated 133 of r²SCAN+rVV10's barriers to 0.008 eV on average (1% of their mean size), and 159 reaction energies to 0.012 eV (1%). A finer k-mesh moved such values by under 0.01 eV on average (under 1%), and by 0.17 eV at most.", "Energies are electronic ones, extrapolated to no smearing, with no zero-point, thermal or entropy terms and no spin–orbit coupling. They hold for this slab and coverage, and the slab's size wasn't varied for this case."], "doubts": ["Some of these results are doubtful; see the notes after them."], "reacting_bonds": {"site_and_mechanism": "the two bonded atoms swap places directly, with no adatom or vacancy to help"}, "outcome": "5 saddles were found on the path.", "values": [{"quantity": "barrier", "definition": "The energy of saddle 2 less that of the surface before the step. It's the path's largest rise from a minimum to a later saddle.", "eV": {"r²SCAN+rVV10": 3.14, "HSE06-D3(BJ)": 3.09, "rev-vdW-DF2": 2.91, "RPBE": 2.92, "ωB97M-V on a cluster": 3.26}, "agreement": "The slab's 3 methods with dispersion span 0.23 eV, or 7% of r²SCAN+rVV10's value.", "zero_point_term_to_add_eV": {"r²SCAN+rVV10": 0.0}}, {"quantity": "reverse barrier", "definition": "The energy of saddle 2 less that of the path's end. It's the largest such rise on the way back from the path's end.", "eV": {"r²SCAN+rVV10": 3.46, "HSE06-D3(BJ)": 3.47, "rev-vdW-DF2": 3.18, "RPBE": 3.27, "ωB97M-V on a cluster": 3.51}, "agreement": "The slab's 3 methods with dispersion span 0.29 eV, or 8% of r²SCAN+rVV10's value.", "zero_point_term_to_add_eV": {"r²SCAN+rVV10": -0.09}}, {"quantity": "reaction energy", "definition": "The energy of the path's end less that of the surface before the step. It's negative where the step releases energy. The product is the minimum in which this path ends, and may not be the lowest.", "eV": {"r²SCAN+rVV10": -0.32, "HSE06-D3(BJ)": -0.37, "rev-vdW-DF2": -0.27, "RPBE": -0.35, "ωB97M-V on a cluster": -0.25}, "agreement": "The slab's 3 methods with dispersion agree on the sign, and span 0.10 eV, or 31% of r²SCAN+rVV10's value. RPBE, without dispersion, has the same sign as r²SCAN+rVV10.", "zero_point_term_to_add_eV": {"r²SCAN+rVV10": 0.08}}], "rate_constants": {"about": "log₁₀ of rates in s⁻¹ over one saddle at one site, by harmonic transition-state theory. Each takes its method's energies, and r²SCAN+rVV10's quantum vibrations of the atoms that the zero-point terms cover, with those under 50 cm⁻¹ raised to that. The spread is that of the methods with dispersion. It isn't the whole error, since tunnelling, other paths, anharmonic motion and the other atoms' entropy are left out. None is given where a barrier is too low for the theory, or from a molecule that the method binds by under 3kT. They haven't been checked against measurements, and aren't rates of growth or etching.", "tables": [{"of": "From the surface before the step over saddle 2.", "rates": [{"celsius": 400, "log10_per_second": {"r²SCAN+rVV10": -10.0, "HSE06-D3(BJ)": -9.7, "rev-vdW-DF2": -8.3, "RPBE": -8.4, "ωB97M-V on a cluster": -10.9}, "spread_in_decades": 2.6}, {"celsius": 600, "log10_per_second": {"r²SCAN+rVV10": -4.6, "HSE06-D3(BJ)": -4.3, "rev-vdW-DF2": -3.2, "RPBE": -3.3, "ωB97M-V on a cluster": -5.3}, "spread_in_decades": 2.1}, {"celsius": 800, "log10_per_second": {"r²SCAN+rVV10": -1.2, "HSE06-D3(BJ)": -0.9, "rev-vdW-DF2": -0.1, "RPBE": -0.1, "ωB97M-V on a cluster": -1.7}, "spread_in_decades": 1.6}, {"celsius": 1000, "log10_per_second": {"r²SCAN+rVV10": 1.2, "HSE06-D3(BJ)": 1.4, "rev-vdW-DF2": 2.1, "RPBE": 2.0, "ωB97M-V on a cluster": 0.7}, "spread_in_decades": 1.4}]}, {"of": "Backwards from the path's end over saddle 2.", "rates": [{"celsius": 400, "log10_per_second": {"r²SCAN+rVV10": -11.7, "HSE06-D3(BJ)": -11.7, "rev-vdW-DF2": -9.6, "RPBE": -10.3, "ωB97M-V on a cluster": -12.1}, "spread_in_decades": 2.5}, {"celsius": 600, "log10_per_second": {"r²SCAN+rVV10": -5.8, "HSE06-D3(BJ)": -5.8, "rev-vdW-DF2": -4.1, "RPBE": -4.7, "ωB97M-V on a cluster": -6.1}, "spread_in_decades": 2.0}, {"celsius": 800, "log10_per_second": {"r²SCAN+rVV10": -2.1, "HSE06-D3(BJ)": -2.1, "rev-vdW-DF2": -0.8, "RPBE": -1.2, "ωB97M-V on a cluster": -2.3}, "spread_in_decades": 1.5}, {"celsius": 1000, "log10_per_second": {"r²SCAN+rVV10": 0.4, "HSE06-D3(BJ)": 0.4, "rev-vdW-DF2": 1.6, "RPBE": 1.2, "ωB97M-V on a cluster": 0.3}, "spread_in_decades": 1.3}]}]}, "notes": ["HSE06-D3(BJ)'s values, and those on a cluster that build on them, are less sure, since the program warned of saddle 2, saddle 3 and saddle 5 (dispersion reference change, gap may close).", "rev-vdW-DF2's values are less sure, since the program warned of saddle 3 (changed order).", "RPBE's values are less sure, since the program warned of saddle 3 (changed order).", "ωB97M-V on a cluster gave no energy for saddle 3, saddle 4 and saddle 5. A closed shell or a doublet on the cluster can't stand for the slab's spin."], "states": {"about": "All of these are r²SCAN+rVV10's, unless a key names another method. An atom's number is its place in the cell, and a bonded neighbour is any atom within about 1.3 times the sum of the covalent radii, which at a saddle can be a mere contact. Energies count from the surface before the step, with any arriving gas far away. An imaginary wavenumber is from DFT's curvature along a direction that the optimiser's model gave, so its size is a lower limit. Stiff vibrations are the harmonic ones above 1300 cm⁻¹, of the atoms around the reacting bonds alone. Bader's charges are left out where their basins were doubtful, and on a slab with covalent bonds between like atoms, where their signs can mislead. Löwdin's are on another scale, and are too positive by the electrons that their orbitals miss, as their mean shows. Atoms' moments are Hirshfeld's. A slab's gap and edges are those of the whole thin slab at its k-points, surface states and underside included, so they aren't the material's own. Those points omit Γ, so they can overstate even the slab's gap, and serve only to compare states. The dipole is the whole cell's, and is positive where its positive end is on top.", "in_order": [{"state": "the surface before the step", "is": "a minimum", "energy_eV": 0.0, "stiff_vibrations_per_cm": [2153, 2159, 2164], "bonded_neighbours_Å": {"C23": "Si39 1.95, Si7 1.95, Si11 1.95, Si38 1.99", "Si11": "H159 1.49, C23 1.95, Si27 2.38, Si12 2.42"}, "loewdin_charges_e": {"C23": -0.84, "Si11": 0.41, "mean of all atoms": 0.04}, "gap_eV": {"r²SCAN+rVV10": 1.93, "HSE06-D3(BJ)": 2.41}, "band_edges_from_the_vacuum_eV": {"r²SCAN+rVV10": {"highest_filled": -5.28, "lowest_empty": -3.35}, "HSE06-D3(BJ)": {"highest_filled": -5.53, "lowest_empty": -3.13}}, "dipole_e_Å": 0.23}, {"state": "the path's start", "is": "a minimum", "energy_eV": 0.0}, {"state": "saddle 1", "is": "a saddle", "energy_eV": 2.35, "imaginary_wavenumber_per_cm": 990, "stiff_vibrations_per_cm": [1904, 2146, 2157], "bonded_neighbours_Å": {"C23": "Si39 1.91, Si7 1.92, Si38 1.94", "Si11": "H159 1.54, Si27 2.34, Si12 2.39"}, "loewdin_charges_e": {"C23": -0.74, "Si11": 0.12, "mean of all atoms": 0.04}, "gap_eV": {"r²SCAN+rVV10": 1.42, "HSE06-D3(BJ)": 1.85}, "dipole_e_Å": 0.22, "other_bonds_since_the_reactants": "Si11–C23 parted"}, {"state": "intermediate 1", "is": "a minimum", "energy_eV": 1.69, "other_bonds_since_the_reactants": "C23–H159 formed, and Si11–C23 and Si11–H159 parted"}, {"state": "saddle 2", "is": "a saddle", "energy_eV": 3.14, "imaginary_wavenumber_per_cm": 454, "stiff_vibrations_per_cm": [2148, 2157, 2961], "bonded_neighbours_Å": {"C23": "H159 1.10, Si7 1.94, Si38 1.97, Si11 2.24", "Si11": "C23 2.24, Si27 2.37, Si12 2.39"}, "loewdin_charges_e": {"C23": -0.8, "Si11": 0.0, "mean of all atoms": 0.04}, "gap_eV": {"r²SCAN+rVV10": 0.98, "HSE06-D3(BJ)": 1.37}, "dipole_e_Å": 0.13, "other_bonds_since_the_reactants": "C23–H159 formed, and Si11–H159 and C23–Si39 parted"}, {"state": "intermediate 2", "is": "a minimum", "energy_eV": 1.11, "other_bonds_since_the_reactants": "Si11–Si39 and C23–H159 formed, and Si11–H159 and C23–Si39 parted"}, {"state": "saddle 3", "is": "a saddle", "energy_eV": 2.84, "imaginary_wavenumber_per_cm": 274, "stiff_vibrations_per_cm": [2129, 2149, 3103], "bonded_neighbours_Å": {"C23": "H159 1.09, Si11 1.84, Si7 1.86", "Si11": "C23 1.84, Si39 2.38, Si27 2.50, Si38 2.70, Si12 2.73"}, "loewdin_charges_e": {"C23": -0.69, "Si11": 0.34, "mean of all atoms": 0.04}, "moments_muB": {"cell": 2.0, "C23": 0.54, "Si12": 0.3, "Si38": 0.24}, "gap_eV": {"r²SCAN+rVV10": 0.53, "HSE06-D3(BJ)": 0.82}, "dipole_e_Å": 0.25, "other_bonds_since_the_reactants": "Si11–Si38, Si11–Si39 and C23–H159 formed, and Si11–H159, C23–Si38 and C23–Si39 parted"}, {"state": "intermediate 3", "is": "a minimum", "energy_eV": 2.42, "other_bonds_since_the_reactants": "Si11–Si38, Si11–Si39 and C23–H159 formed, and Si11–Si12, Si11–H159, C23–Si38 and C23–Si39 parted"}, {"state": "saddle 4", "is": "a saddle", "energy_eV": 2.49, "imaginary_wavenumber_per_cm": 124, "stiff_vibrations_per_cm": [2155, 2157, 3112], "bonded_neighbours_Å": {"C23": "H159 1.09, Si11 1.83, Si7 1.87", "Si11": "C23 1.83, Si39 2.38, Si38 2.42, Si27 2.55"}, "loewdin_charges_e": {"C23": -0.7, "Si11": 0.39, "mean of all atoms": 0.04}, "moments_muB": {"cell": 0.0, "Si12": 0.39, "C23": -0.39}, "gap_eV": {"r²SCAN+rVV10": 1.18, "HSE06-D3(BJ)": 1.55}, "dipole_e_Å": 0.28, "other_bonds_since_the_reactants": "Si11–Si38, Si11–Si39 and C23–H159 formed, and Si11–Si12, Si11–H159, C23–Si38 and C23–Si39 parted"}, {"state": "intermediate 4", "is": "a minimum", "energy_eV": 1.67, "other_bonds_since_the_reactants": "Si11–Si38, Si11–Si39, Si12–C23 and C23–H159 formed, and Si11–Si12, Si11–H159, C23–Si38 and C23–Si39 parted"}, {"state": "saddle 5", "is": "a saddle", "energy_eV": 2.89, "imaginary_wavenumber_per_cm": 312, "stiff_vibrations_per_cm": [2157, 2171, 3080], "bonded_neighbours_Å": {"C23": "H159 1.09, Si11 1.86, Si12 1.93, Si7 2.07", "Si11": "C23 1.86, Si39 2.30, Si38 2.36, Si7 2.46"}, "loewdin_charges_e": {"C23": -0.78, "Si11": 0.34, "mean of all atoms": 0.04}, "moments_muB": {"cell": 0.0, "Si27": 0.34, "Si11": -0.13, "Si19": -0.12}, "gap_eV": {"r²SCAN+rVV10": 0.42, "HSE06-D3(BJ)": 0.65}, "dipole_e_Å": 0.26, "other_bonds_since_the_reactants": "Si7–Si11, Si11–Si38, Si11–Si39, Si12–C23 and C23–H159 formed, and Si11–Si12, Si11–Si27, Si11–H159, C23–Si38 and C23–Si39 parted"}, {"state": "the path's end", "is": "a minimum", "energy_eV": -0.32, "stiff_vibrations_per_cm": [2150, 2160, 3014], "bonded_neighbours_Å": {"C23": "H159 1.10, Si11 1.94, Si27 1.94, Si12 1.97", "Si11": "C23 1.94, Si39 2.32, Si38 2.39, Si7 2.39"}, "loewdin_charges_e": {"C23": -0.82, "Si11": 0.32, "mean of all atoms": 0.04}, "gap_eV": {"r²SCAN+rVV10": 1.91, "HSE06-D3(BJ)": 2.39}, "dipole_e_Å": 0.29, "other_bonds_since_the_reactants": "Si7–Si11, Si11–Si38, Si11–Si39, Si12–C23, C23–Si27 and C23–H159 formed, and Si7–C23, Si11–Si12, Si11–Si27, Si11–H159, C23–Si38 and C23–Si39 parted"}]}, "structures": {"about": "Positions in Å of the reacting groups and the atoms that hold them, with the vacuum along +z. The slab is periodic in its plane, so two bonded atoms may be printed a cell apart. The minima and saddles are r²SCAN+rVV10's.", "the path's start": "Si7 8.12 4.13 14.71; Si11 8.12 7.23 14.71; Si12 10.51 7.50 15.01; C23 7.77 5.68 13.57; Si27 7.63 9.37 13.79; Si38 6.01 5.68 12.66; Si39 9.31 5.68 12.37; H159 7.44 7.03 16.02", "saddle 1": "Si7 8.09 4.04 14.70; Si11 8.21 7.63 15.14; Si12 10.60 7.57 15.06; C23 7.70 5.50 13.50; Si27 7.67 9.46 13.80; Si38 5.97 5.64 12.64; Si39 9.26 5.70 12.41; H159 7.41 6.34 14.92", "saddle 2": "Si7 8.11 3.95 14.80; Si11 8.23 7.30 14.92; Si12 10.60 7.55 15.00; C23 7.40 5.50 13.87; Si27 7.71 9.31 13.79; Si38 5.89 5.59 12.60; Si39 9.40 5.86 12.49; H159 6.72 5.71 14.70", "saddle 3": "Si7 8.31 3.72 15.37; Si11 7.99 6.66 13.98; Si12 10.43 7.45 14.90; C23 7.53 5.40 15.24; Si27 7.62 9.12 13.73; Si38 5.81 5.79 12.64; Si39 9.50 5.75 12.38; H159 6.77 5.63 15.98", "saddle 4": "Si7 8.50 3.82 15.45; Si11 7.70 6.51 13.81; Si12 10.77 7.39 15.10; C23 8.07 5.64 15.38; Si27 7.63 9.06 13.73; Si38 5.73 5.79 12.62; Si39 9.44 5.77 12.38; H159 7.77 6.07 16.33", "saddle 5": "Si7 8.65 4.25 15.30; Si11 7.80 5.90 13.68; Si12 10.42 7.16 15.12; C23 8.69 6.33 15.27; Si27 7.55 9.46 13.82; Si38 5.69 5.75 12.62; Si39 9.58 5.64 12.25; H159 8.08 6.67 16.10", "the path's end": "Si7 8.25 3.93 15.08; Si11 7.76 5.91 13.83; Si12 10.25 7.57 14.92; C23 8.29 7.57 14.69; Si27 7.76 9.24 13.83; Si38 5.72 5.73 12.62; Si39 9.48 5.67 12.28; H159 7.89 7.57 15.71"}, "notes_on_the_results": {"doubts": ["The total spin changes between intermediate 2 and saddle 3. The crossing between the spin states wasn't calculated, and may lie higher or slow the step.", "The total spin changes between saddle 3 and intermediate 3. The crossing between the spin states wasn't calculated, and may lie higher or slow the step.", "The single point of saddle 3 has a force of 0.38 eV/Å, where the run that made its structure had 0.02.", "The program warned of the electronic state or energy of saddle 3 (changed order)."]}, "run_times": ["r²SCAN+rVV10 relaxation in our DFT code, with the learned potential PET-MAD choosing the steps, 4 runs (160 atoms): 68 to 98 s each on 16 vCPUs (AMD EPYC).", "r²SCAN+rVV10 single point in our DFT code, with a search for lower electronic states, 24 runs (160 atoms): 76 to 494 s each on 16 vCPUs (AMD EPYC, Intel Xeon).", "search for the step's paths with the learned potential PET-MAD and D3(BJ) (160 atoms): 6,838 s on 16 vCPUs (AMD EPYC).", "r²SCAN+rVV10 search for saddles and their ends in our DFT code, with the learned potential PET-MAD choosing the steps, 2 runs (160 atoms): 2,479 to 6,247 s each on 16 vCPUs (AMD EPYC).", "rev-vdW-DF2 single point in our DFT code, with a search for lower electronic states (160 atoms): 92 s on 16 vCPUs (AMD EPYC).", "RPBE single point in our DFT code, with a search for lower electronic states (160 atoms): 88 s on 16 vCPUs (Intel Xeon).", "HSE06-D3(BJ) single point in our DFT code, with a search for lower electronic states (160 atoms): 18 s on one H200.", "rev-vdW-DF2 single points on 6 structures in our DFT code, with a search for lower electronic states (160 atoms): 976 s on 16 vCPUs (AMD EPYC).", "RPBE single points on 6 structures in our DFT code, with a search for lower electronic states (160 atoms): 1,000 s on 16 vCPUs (AMD EPYC).", "HSE06-D3(BJ) single points on 6 structures in our DFT code, with a search for lower electronic states (160 atoms): 146 s on one H200.", "r²SCAN+rVV10 force constants by finite differences in our DFT code, 7 runs (160 atoms): 767 to 3,576 s each on 16 vCPUs (AMD EPYC).", "single points of a molecule or a capped cluster in HSE06-D3(BJ), ωB97M-V, r²SCAN+rVV10, in a triple-zeta basis, in our DFT code, 4 runs (56 atoms): 132 to 159 s each on 16 vCPUs (AMD EPYC)."]}